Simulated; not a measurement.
{"formula": "Rb2Ni(SeO4)2·6H2O", "space_group": "P2_1/c", "property": "surface energy and band edges", "of": {"face": "(0 1 0)", "termination": "O, with OH at 0.73 Å beneath it as cut"}, "method": {"name": "r²SCAN+U (U = 2.4 eV on Ni) on a slab, with HSE06 for the band edges that are marked so", "program": "dft", "known_error": "Magnets with a gap are untested, and on ten faces of other crystals ionisation energies were on average 0.8 eV too low in r²SCAN and 0.4 eV off in HSE06, and up to 1.7 and 1.1 too low. No slab in those tests had a U."}, "notes": ["The slab was started in the crystal's magnetic order, and no other was tried at the face.", "The moments are sizes, for each element's outermost atoms, however deep those lie. Each is within a sphere whose radius is about 0.4 of its atom's shortest bond, so a change in that bond at the face changes the value by that alone.", "The cut breaks 7.1 Rb–O (2.96 to 3.19 Å) bonds per nm², besides 7.1 H···O (1.69 to 1.76 Å) hydrogen bonds, for the two new faces together.", "With a U, the d or f electrons at a face may have several states, and no other was sought.", "The slab is bare and stoichiometric. A learned potential (PET-OMat) chose its cut and starting positions, from which r²SCAN+U relaxed it, with its middle held. A reconstruction may have been missed.", "The remaining notes are on the crystal's structure and ground state.", "In our tests on oxides of divalent Mn or Ni, the gap in r²SCAN with a U was mostly too narrow, by up to 1.8 eV.", "r²SCAN+U can choose the wrong magnetic order, or give one to a crystal that really has none."], "caution": "The crystal's structure or ground state is in some doubt; see the notes after the results.", "structure": {"cell": {"a": 6.348, "b": 12.548, "c": 9.255, "beta": 105.22}, "sites": [["Rb", "4e", 0.343, 0.1553, 0.6359], ["Ni", "2a", 0, 0, 0], ["H", "4e", 0.0018, 0.6821, 0.6432], ["H", "4e", 0.0715, 0.5932, 0.7659], ["H", "4e", 0.0911, 0.1246, 0.2401], ["H", "4e", 0.3121, 0.0883, 0.2051], ["H", "4e", 0.3355, 0.5543, 0.4052], ["H", "4e", 0.3227, 0.6379, 0.5269], ["Se", "4e", 0.2693, 0.6369, 0.0945], ["O", "4e", 0.0269, 0.1078, 0.8339], ["O", "4e", 0.0378, 0.6802, 0.124], ["O", "4e", 0.1606, 0.1104, 0.1592], ["O", "4e", 0.2233, 0.5643, 0.9417], ["O", "4e", 0.294, 0.5625, 0.4995], ["O", "4e", 0.4029, 0.5627, 0.2364], ["O", "4e", 0.4252, 0.7395, 0.0811]], "relaxed_in": "r²SCAN+U (U = 2.4 eV on Ni)", "starting_structure": "a measured one from the Crystallography Open Database", "slab": {"atoms": 124, "thickness_A": 25.1, "surface_cell": {"a": 6.35, "b": 9.26, "gamma": 105.2}}}, "values": {"surface_energy_J_per_m2": 0.33, "ionisation_energy_eV": 6.84, "electron_affinity_eV": 2.52, "ionisation_energy_hse06_eV": 7.66, "electron_affinity_hse06_eV": 2.1, "gap_at_face_eV": 4.32, "tensile_surface_stress_averaged_over_directions_N_per_m": 0.2, "outer_atoms_move_out_from_slab_middle_A": {"O": -0.01}, "moment_within_spheres_of_topmost_atoms_μB": {"Ni": 1.73}, "their_moment_within_spheres_in_the_crystal_μB": {"Ni": 1.74}}, "ground_state": {"method": "r²SCAN+U", "program": "dft", "energy_above_hull_meV_per_atom": 0, "magnetic_order": "ferromagnetic", "kind_of_order_is_decided_in_this_method": false}, "notes_on_the_results": {"notes": ["The remaining notes are on the crystal's structure and ground state.", "The magnetic order is undecided, since the lowest states are too close to rank with confidence."]}, "run_times": {"this_property": ["The learned potential PET-OMat, first guess at the structure, which DFT may not use (62 atoms): 14 s on 4 vCPUs (AMD EPYC).", "The learned potential PET-OMat, screening and relaxations of candidate slabs, 5 runs: from 15 s (at most 96 atoms) to 35 min (at most 200 atoms, 13 faces) on 16 vCPUs (AMD EPYC), summing to 52 min.", "r²SCAN+U relaxation in a fixed cell, 6 runs (spin-polarised, cell with vacuum): from 46 s (62 atoms, 6 k-points, 7 steps) to 14 min (310 atoms, 4 k-points, 6 steps) on 16 vCPUs, summing to 30 min.", "r²SCAN+U single point, 12 runs (spin-polarised): from 22 s (62 atoms, 24 k-points) to 6.7 min (310 atoms, 4 k-points, cell with vacuum) on 16 vCPUs, summing to 22 min.", "r²SCAN+U single point with band energies, 5 runs (spin-polarised): from 16 s (62 atoms, 12 k-points, bands at 1 k-point) to 14 min (310 atoms, 4 k-points, bands at 12 k-points, cell with vacuum) on 16 vCPUs, summing to 26 min.", "HSE06 single point with band energies (62 atoms, 12 k-points, bands at 1 k-point, spin-polarised): 77 s on 32 vCPUs (Intel Xeon).", "HSE06 single point, 3 runs (spin-polarised, cell with vacuum): from 2.4 min (62 atoms, 4 k-points) to 6.7 min (186 atoms, 1 k-point) on 16 vCPUs (Intel Xeon), summing to 15 min.", "Together these used 39 vCPU-hours.", "These runs were for 3 cuts of its faces together."]}}